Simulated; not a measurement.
{"series": "Al(CH3CH(CH2)CH3)3* → Al(CH3CH(CH2)CH3)2* + CH3CH(CH2)CH3* (CH3CH(CH2)CH3 is isobutyl, C4H9) on NiAl(110)", "what_changes": "the layer that covers the face", "about": "These values are gathered from the members' own records, and the series may have further members that aren't given here. A pair of members is compared in the methods that have both. The methods disagree on it if two put it in opposite orders, each by more than any stated margin, and it's otherwise too close to tell if one is within that margin. Signs are counted likewise. A percentage is null where the mean size is within the margin. Agreement between methods doesn't show that they're right.", "quantities": [{"quantity": "the top above the free molecule, in eV", "methods_and_checks": ["Plane-wave PAW DFT. rev-vdW-DF2 made the structures and vibrations, from starts that learned potentials proposed, and r²SCAN+rVV10, optB88-vdW and RPBE are single points on those structures. optB88-vdW is close kin to rev-vdW-DF2, so their agreement shows little. RPBE has no dispersion, so it binds large fragments too weakly, to the slab and to each other. A star marks what is adsorbed. Energies are electronic, with no zero-point energy unless they say so. PET-MAD ran with D3 dispersion. A covered cell keeps its whole layer, and no barrier to getting through that is counted. Against 15 barriers of small molecules on Ru, Rh, Ir and NiAl, derived from measurements (three are those of functionals that match molecular beams, one of them RPBE), the mean absolute error was 0.41 eV (46% of the mean size) in rev-vdW-DF2, 0.50 (55%) in r²SCAN+rVV10, 0.35 (39%) in optB88-vdW and 0.16 (18%) in RPBE. On average rev-vdW-DF2 put the 7 from the gas 0.56 eV (77%) too low, the 5 splittings on the surface 0.29 eV (31%) too low and the 3 recombinations 0.28 eV (22%) too high. In rev-vdW-DF2, 29 differences between them of over 0.2 eV (0.87 on average) were 58% off, and 86% had the right sign. So rev-vdW-DF2 missed our pass mark (0.2 eV and 25%, with differences under 50% off and 85% right in sign). RPBE met it. Trends between faces are barely tested. No measured case had a halogen, a precursor or a large ligand, or was on Mo or a silicide. That check is of clean faces. Among spectators only two values were checked, water's binding among O on Ru and CO's barrier to burning among O on Rh (with 0.44 of a layer, against the measured 0.5), and the mean absolute error was 0.18 eV (20% of the mean size) in rev-vdW-DF2, 0.33 (37%) in r²SCAN+rVV10, 0.18 (21%) in optB88-vdW and 0.27 (30%) in RPBE. These are too few for a pass."], "members": [{"member": "none", "rev-vdW-DF2": -1.17, "r²SCAN+rVV10": -1.33, "optB88-vdW": -1.23, "RPBE": 0.86}, {"member": "acac*, 2 in the cell, or 1.2 a nm² (acac is acetylacetonate, C5H7O2)", "note": "The Al–C distance is already 2.58 Å in the minimum before this saddle, which is past what counts as a bond. Its own record lists doubts.", "rev-vdW-DF2": -1.08, "r²SCAN+rVV10": -1.26, "optB88-vdW": -1.27, "RPBE": 1.24}, {"member": "iPr-amd*, 2 in the cell, or 1.2 a nm² (iPr-amd is N,N'-diisopropylacetamidinate, C8H17N2)", "note": "Its own record lists doubts.", "rev-vdW-DF2": -0.24, "r²SCAN+rVV10": -0.4, "optB88-vdW": -0.61, "RPBE": 2.93}, {"member": "iPr-dad*, 2 in the cell, or 1.2 a nm² (iPr-dad is 1,4-diisopropyl-1,4-diazabutadiene, C8H16N2)", "note": "Its own record lists doubts.", "rev-vdW-DF2": -0.6, "r²SCAN+rVV10": -0.83, "optB88-vdW": -0.9, "RPBE": 2.53}, {"member": "(Cp)*, 3 in the cell, or 1.8 a nm² (Cp is cyclopentadienyl, C5H5)", "note": "Its own record lists doubts.", "rev-vdW-DF2": -0.75, "r²SCAN+rVV10": -0.6, "optB88-vdW": -1.22, "RPBE": 1.45}, {"member": "CH2CHCH2*, 3 in the cell, or 1.8 a nm²", "note": "Its own record lists doubts. ", "rev-vdW-DF2": -0.9, "r²SCAN+rVV10": -0.98, "optB88-vdW": -1.07, "RPBE": 1.39}, {"member": "CH3CH(CH2)CH3*, 3 in the cell, or 1.8 a nm² (CH3CH(CH2)CH3 is isobutyl, C4H9)", "note": "The Al–C distance is already 2.58 Å in the minimum before this saddle, which is past what counts as a bond. Its own record lists doubts.", "rev-vdW-DF2": -1.25, "r²SCAN+rVV10": -1.35, "optB88-vdW": -1.47, "RPBE": 1.24}, {"member": "PF3*, 3 in the cell, or 1.8 a nm²", "note": "Its own record lists doubts.", "rev-vdW-DF2": -1.24, "r²SCAN+rVV10": -1.45, "optB88-vdW": -1.42, "RPBE": 1.16}, {"member": "acac*, 3 in the cell, or 1.8 a nm² (acac is acetylacetonate, C5H7O2)", "note": "Its own record lists doubts.", "rev-vdW-DF2": -0.92, "r²SCAN+rVV10": -1.11, "optB88-vdW": -1.25, "RPBE": 1.98}, {"member": "dmap*, 3 in the cell, or 1.8 a nm² (dmap is 1-dimethylamino-2-propoxide, C5H12NO)", "note": "Its own record lists doubts. ", "rev-vdW-DF2": -0.06, "r²SCAN+rVV10": -0.26, "optB88-vdW": -0.41, "RPBE": 2.85}, {"member": "Me-amd*, 4 in the cell, or 2.4 a nm² (Me-amd is N,N'-dimethylacetamidinate, C4H9N2)", "note": "Its own record lists doubts. ", "rev-vdW-DF2": 0.0, "r²SCAN+rVV10": -0.45, "optB88-vdW": -0.23, "RPBE": 4.44}, {"member": "(Cp)*, 5 in the cell, or 3.0 a nm² (Cp is cyclopentadienyl, C5H5)", "note": "Its own record lists doubts.", "rev-vdW-DF2": 0.75, "r²SCAN+rVV10": 0.68, "optB88-vdW": 0.28, "RPBE": 3.49}, {"member": "(EtCp)*, 5 in the cell, or 3.0 a nm² (EtCp is ethylcyclopentadienyl, C7H9)", "note": "On the lowest proposed path DFT couldn't converge this step's saddle, so the barrier is only an estimate, which may be too high or too low. Its own record lists doubts.", "rev-vdW-DF2": 1.94, "r²SCAN+rVV10": 2.09, "optB88-vdW": 1.56, "RPBE": 4.29}, {"member": "Cl*, 10 in the cell, or 6.1 a nm²", "note": "The saddle's mode hardly changes the reacting Al–C distance, so it's mainly another motion, such as a turn, a slide or an approach to the slab. Its own record lists doubts. ", "rev-vdW-DF2": -0.69, "r²SCAN+rVV10": -0.76, "optB88-vdW": -0.95, "RPBE": 1.76}, {"member": "CO*, 12 in the cell, or 7.3 a nm²", "note": "On the lowest proposed path DFT found no saddle, and its start relaxed straight to the products. Its own record lists doubts.", "r²SCAN+rVV10": -0.07, "optB88-vdW": -0.3, "RPBE": 2.61}, {"member": "Al*, 20 in the cell, or 12.2 a nm²", "note": "Its own record lists doubts.", "rev-vdW-DF2": -1.11, "r²SCAN+rVV10": -1.22, "optB88-vdW": -1.25, "RPBE": 0.5}, {"member": "Ni*, 36 in the cell, or 21.9 a nm²", "note": "On the lowest proposed path DFT found no saddle, and its start relaxed straight to the products. Its own record lists doubts.", "rev-vdW-DF2": -2.77, "r²SCAN+rVV10": -2.97, "optB88-vdW": -2.89, "RPBE": -0.51}]}]}